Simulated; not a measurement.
{"formula": "Sr2PdAu3Zn4", "space_group": "P-4m2", "property": "Bader charges", "method": {"name": "r²SCAN, with Bader's analysis of the density", "program": "our DFT code", "known_error": "In our tests on over 100 crystals, our DFT code's and VASP's mean charges of an element differed by 0.01 e in the median, and by about 0.3 e at most, in perchlorates, where our DFT code's match a calculation with all the electrons."}, "notes": ["Sites are numbered by element in the order of the structure's list, and are given only where an element's atoms differ by 0.05 e or more.", "A Bader charge is not an oxidation state: in a salt it's usually smaller, and in an alloy it also counts how the atoms share the space.", "Our own script averages the atoms' charges, and gives any maximum of the density on a bond between two like atoms of a non-metal or metalloid to those atoms.", "Electrons between the atoms, as in an electride, count as an atom's unless the density has a maximum there.", "The values leave out spin–orbit coupling."], "values": {"mean_charges_e": {"Sr": 1.45, "Pd": -0.69, "Au": -1.08, "Zn": 0.26}, "charges_of_unlike_sites_e": {"Au1": -0.9, "Au2": -1.17}, "mean_basin_volumes_Å3": {"Sr": 19.0, "Pd": 22.9, "Au": 28.0, "Zn": 15.8}}, "structure": {"cell": {"a": 4.513, "c": 10.221}, "sites": [["Sr", "2g", 0, 0.5, 0.2435], ["Pd", "1a", 0, 0, 0], ["Au", "1b", 0.5, 0.5, 0], ["Au", "2g", 0, 0.5, 0.6296], ["Zn", "1c", 0.5, 0.5, 0.5], ["Zn", "1d", 0, 0, 0.5], ["Zn", "2g", 0, 0.5, 0.8802]], "relaxed_in": "r²SCAN", "starting_structure": "a calculated one from the Alexandria database"}, "ground_state": {"method": "r²SCAN", "program": "our DFT code", "energy_above_hull_meV_per_atom": 24, "magnetic_order": "none"}, "run_times": {"this_property": ["Our DFT code, r²SCAN single point with Bader charges (10 atoms, 432 k-points): 44 s on 4 vCPUs (AMD EPYC)."]}}